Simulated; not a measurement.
{"series": "Ions by the loss of OiPr from Ga(OiPr)X2, in the gas", "what_changes": "the ligand X", "about": "These values are gathered from the members' own records, and the series may have further members that aren't given here. A pair of members is compared in the methods that have both. The methods disagree on it if two put it in opposite orders, each by more than any stated margin, and it's otherwise too close to tell if one is within that margin. Signs are counted likewise. A percentage is null where the mean size is within the margin. Agreement between methods doesn't show that they're right.", "quantities": [{"quantity": "the threshold at 0 K of dissociative attachment, with the electron on what is lost, in eV", "methods_and_checks": ["A threshold is the least energy that an electron has to bring for the parts at rest, with no barrier or resonance calculated, and a negative one means that the step gives out energy. Single points in PySCF, in a triple-zeta basis with diffuse functions (quadruple zeta for CCSD(T)), on ωB97X-D3(BJ) structures, with a shared spin–orbit shift and, unless the value is vertical, zero-point energy. A member may never have been made. Each ion has the lowest form that any start reached. Other isomers weren't searched for, and may lie lower. Thresholds of attachment aren't checked against measurements."], "members": [{"member": "e⁻ + GaH2(OiPr) → GaH2 + OiPr⁻ (X = H)", "ωB97M-V": 2.31, "PBE0-D3(BJ)": 2.26, "r²SCAN-D4": 2.21, "B2GP-PLYP-D3(BJ)": 2.41, "CCSD(T)": 2.4}, {"member": "e⁻ + GaMe2(OiPr) → GaMe2 + OiPr⁻ (X = Me)", "ωB97M-V": 2.39, "PBE0-D3(BJ)": 2.32, "r²SCAN-D4": 2.27, "B2GP-PLYP-D3(BJ)": 2.45, "CCSD(T)": 2.49}, {"member": "e⁻ + GaCl2(OiPr) → GaCl2 + OiPr⁻ (X = Cl)", "ωB97M-V": 1.97, "PBE0-D3(BJ)": 1.9, "r²SCAN-D4": 1.85, "B2GP-PLYP-D3(BJ)": 2.06, "CCSD(T)": 2.11}], "agreement": {"margin": 0.05, "all methods": {"on_each_member's_sign": {"agree": 3, "disagree": 0}, "on_each_pair's_order": {"agree": 2, "disagree": 0, "too_close_to_tell": 1}}, "PBE0-D3(BJ) against ωB97M-V": {"on_each_member's_sign": {"agree": 3, "disagree": 0}, "on_each_pair's_order": {"agree": 3, "disagree": 0}, "mean_difference": -0.0633, "mean_absolute_difference_as_percent_of_the_mean_size": 2.8, "mean_absolute_difference_in_changes_between_members_as_percent_of_their_mean_size": 4.8}, "r²SCAN-D4 against ωB97M-V": {"on_each_member's_sign": {"agree": 3, "disagree": 0}, "on_each_pair's_order": {"agree": 3, "disagree": 0}, "mean_difference": -0.113, "mean_absolute_difference_as_percent_of_the_mean_size": 5.1, "mean_absolute_difference_in_changes_between_members_as_percent_of_their_mean_size": 4.8}, "B2GP-PLYP-D3(BJ) against ωB97M-V": {"on_each_member's_sign": {"agree": 3, "disagree": 0}, "on_each_pair's_order": {"agree": 2, "disagree": 0, "too_close_to_tell": 1}, "mean_difference": 0.0833, "mean_absolute_difference_as_percent_of_the_mean_size": 3.7, "mean_absolute_difference_in_changes_between_members_as_percent_of_their_mean_size": 9.5}, "CCSD(T) against ωB97M-V": {"on_each_member's_sign": {"agree": 3, "disagree": 0}, "on_each_pair's_order": {"agree": 3, "disagree": 0}, "mean_difference": 0.11, "mean_absolute_difference_as_percent_of_the_mean_size": 4.9, "mean_absolute_difference_in_changes_between_members_as_percent_of_their_mean_size": 11.9}}}, {"quantity": "the threshold at 0 K of dissociative ionisation, in eV", "methods_and_checks": ["A threshold is the least energy that an electron has to bring for the parts at rest, with no barrier or resonance calculated, and a negative one means that the step gives out energy. Single points in PySCF, in a triple-zeta basis with diffuse functions (quadruple zeta for CCSD(T)), on ωB97X-D3(BJ) structures, with a shared spin–orbit shift and, unless the value is vertical, zero-point energy. A member may never have been made. Each ion has the lowest form that any start reached. Other isomers weren't searched for, and may lie lower. The check that follows covers only the members that are marked as within it. On 16 measured thresholds of dissociative ionisation (of halomethanes, three hydrides and three carbonyls), ωB97M-V is off by a mean of 0.25 eV (2.1%), which passes the limit of 3% that was set beforehand, as do its trends."], "members": [{"member": "e⁻ + GaH2(OiPr) → GaH2⁺ + OiPr + 2 e⁻ (X = H)", "ωB97M-V": 10.99, "PBE0-D3(BJ)": 10.93, "r²SCAN-D4": 11.05, "B2GP-PLYP-D3(BJ)": 11.13, "CCSD(T)": 11.23}, {"member": "e⁻ + GaMe2(OiPr) → GaMe2⁺ + OiPr + 2 e⁻ (X = Me)", "ωB97M-V": 10.0, "PBE0-D3(BJ)": 9.85, "r²SCAN-D4": 9.94, "B2GP-PLYP-D3(BJ)": 10.1, "CCSD(T)": 10.27}, {"member": "e⁻ + GaCl2(OiPr) → GaCl2⁺ + OiPr + 2 e⁻ (X = Cl)", "ωB97M-V": 11.81, "PBE0-D3(BJ)": 11.71, "r²SCAN-D4": 11.79, "B2GP-PLYP-D3(BJ)": 11.95, "CCSD(T)": 12.06}], "agreement": {"margin": 0.05, "all methods": {"on_each_member's_sign": {"agree": 3, "disagree": 0}, "on_each_pair's_order": {"agree": 3, "disagree": 0}}, "PBE0-D3(BJ) against ωB97M-V": {"on_each_member's_sign": {"agree": 3, "disagree": 0}, "on_each_pair's_order": {"agree": 3, "disagree": 0}, "mean_difference": -0.103, "mean_absolute_difference_as_percent_of_the_mean_size": 0.9, "mean_absolute_difference_in_changes_between_members_as_percent_of_their_mean_size": 5.0}, "r²SCAN-D4 against ωB97M-V": {"on_each_member's_sign": {"agree": 3, "disagree": 0}, "on_each_pair's_order": {"agree": 3, "disagree": 0}, "mean_difference": -0.00667, "mean_absolute_difference_as_percent_of_the_mean_size": 0.4, "mean_absolute_difference_in_changes_between_members_as_percent_of_their_mean_size": 6.6}, "B2GP-PLYP-D3(BJ) against ωB97M-V": {"on_each_member's_sign": {"agree": 3, "disagree": 0}, "on_each_pair's_order": {"agree": 3, "disagree": 0}, "mean_difference": 0.127, "mean_absolute_difference_as_percent_of_the_mean_size": 1.2, "mean_absolute_difference_in_changes_between_members_as_percent_of_their_mean_size": 2.2}, "CCSD(T) against ωB97M-V": {"on_each_member's_sign": {"agree": 3, "disagree": 0}, "on_each_pair's_order": {"agree": 3, "disagree": 0}, "mean_difference": 0.253, "mean_absolute_difference_as_percent_of_the_mean_size": 2.3, "mean_absolute_difference_in_changes_between_members_as_percent_of_their_mean_size": 1.7}}}, {"quantity": "the threshold at 0 K of dissociative attachment, with the electron on what remains, in eV", "methods_and_checks": ["A threshold is the least energy that an electron has to bring for the parts at rest, with no barrier or resonance calculated, and a negative one means that the step gives out energy. Single points in PySCF, in a triple-zeta basis with diffuse functions (quadruple zeta for CCSD(T)), on ωB97X-D3(BJ) structures, with a shared spin–orbit shift and, unless the value is vertical, zero-point energy. A member may never have been made. Each ion has the lowest form that any start reached. Other isomers weren't searched for, and may lie lower. Thresholds of attachment aren't checked against measurements."], "members": [{"member": "e⁻ + GaH2(OiPr) → GaH2⁻ + OiPr (X = H)", "ωB97M-V": 2.85, "PBE0-D3(BJ)": 2.77, "r²SCAN-D4": 2.78, "B2GP-PLYP-D3(BJ)": 3.11, "CCSD(T)": 3.04}, {"member": "e⁻ + GaMe2(OiPr) → GaMe2⁻ + OiPr (X = Me)", "ωB97M-V": 3.13, "PBE0-D3(BJ)": 3.06, "r²SCAN-D4": 3.05, "B2GP-PLYP-D3(BJ)": 3.3, "CCSD(T)": 3.27}, {"member": "e⁻ + GaCl2(OiPr) → GaCl2⁻ + OiPr (X = Cl)", "ωB97M-V": 0.58, "PBE0-D3(BJ)": 0.55, "r²SCAN-D4": 0.57, "B2GP-PLYP-D3(BJ)": 0.81, "CCSD(T)": 0.84}], "agreement": {"margin": 0.05, "all methods": {"on_each_member's_sign": {"agree": 3, "disagree": 0}, "on_each_pair's_order": {"agree": 3, "disagree": 0}}, "PBE0-D3(BJ) against ωB97M-V": {"on_each_member's_sign": {"agree": 3, "disagree": 0}, "on_each_pair's_order": {"agree": 3, "disagree": 0}, "mean_difference": -0.06, "mean_absolute_difference_as_percent_of_the_mean_size": 2.7, "mean_absolute_difference_in_changes_between_members_as_percent_of_their_mean_size": 2.0}, "r²SCAN-D4 against ωB97M-V": {"on_each_member's_sign": {"agree": 3, "disagree": 0}, "on_each_pair's_order": {"agree": 3, "disagree": 0}, "mean_difference": -0.0533, "mean_absolute_difference_as_percent_of_the_mean_size": 2.4, "mean_absolute_difference_in_changes_between_members_as_percent_of_their_mean_size": 2.7}, "B2GP-PLYP-D3(BJ) against ωB97M-V": {"on_each_member's_sign": {"agree": 3, "disagree": 0}, "on_each_pair's_order": {"agree": 3, "disagree": 0}, "mean_difference": 0.22, "mean_absolute_difference_as_percent_of_the_mean_size": 10.1, "mean_absolute_difference_in_changes_between_members_as_percent_of_their_mean_size": 3.5}, "CCSD(T) against ωB97M-V": {"on_each_member's_sign": {"agree": 3, "disagree": 0}, "on_each_pair's_order": {"agree": 3, "disagree": 0}, "mean_difference": 0.197, "mean_absolute_difference_as_percent_of_the_mean_size": 9.0, "mean_absolute_difference_in_changes_between_members_as_percent_of_their_mean_size": 4.7}}}]}